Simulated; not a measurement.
{"formula": "NiRh6Cu", "space_group": "C2/m", "property": "magnetic moments under pressure", "method": {"name": "r²SCAN, from cells of slightly less and more volume with the shape and atoms relaxed, at 0 K", "program": "dft", "known_error": "In our tests of r²SCAN on three strongly magnetic metals, the net moment's fall with pressure was within 12% of the measured one in two of them, but three times too small in YFe₂, and in 29 crystals whose d ln m/d ln V was 1 or more, another meta-GGA found no magnetic order in half, and typically differed by a factor of two in the rest."}, "notes": ["The remaining notes are on the crystal's structure and ground state.", "r²SCAN can give a metal moments that are too large, or that the real one lacks, and can choose the wrong order."], "values": {"log_moment_slope_with_log_volume": 1.9, "hydrostatic_bulk_modulus_GPa": 253}, "structure": {"cell": {"a": 8.399, "b": 3.739, "c": 7.49, "beta": 116.49}, "sites": [["Ni", "2a", 0, 0, 0], ["Rh", "4i", 0.2504, 0, 0.3746], ["Rh", "4i", 0.2493, 0, 0.8752], ["Rh", "4i", 0.4991, 0, 0.754], ["Cu", "2c", 0, 0, 0.5]], "relaxed_in": "r²SCAN", "starting_structure": "a calculated one from the Alexandria database"}, "ground_state": {"method": "r²SCAN", "program": "dft", "energy_above_hull_meV_per_atom": 24, "magnetic_order": "ferromagnetic"}, "notes_on_the_results": {"notes": ["With 2% less and more volume (steps of 0.02 in ln V), and the shape and atoms relaxed, in the same magnetic order, the pressure changes by +5.31 and −4.79 GPa, which is a bulk modulus of 253 GPa. Each 1% of volume changes a by 0.33%, b by 0.33% and c by 0.34%, and the angles too.", "The integral of the spin density's size, which is 0.29 μB per atom, changes by −3.71% when squeezed and by +3.88% when stretched, so d ln m/d ln V is 1.90. The net moment changes by −0.073 and +0.076 μB per formula unit."]}, "run_times": {"this_property": ["r²SCAN relaxation in a fixed cell, 9 runs (8 atoms, 882 k-points, spin-polarised): from 39 s (1 step) to 91 s (2 steps) on 16 vCPUs (Intel Xeon), summing to 9.8 min."]}}